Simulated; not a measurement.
{"formula": "MgInBr3", "space_group": "Pnma", "property": "lattice thermal conductivity", "of": {"temperature_K": 300}, "method": {"name": "the phonons' Boltzmann equation by relaxation times, with three-phonon and isotope scattering, and wave-like tunnelling between branches, on forces from r²SCAN+rVV10", "program": "The DFT code and phono3py 4.13, with our own scripts for the force constants", "known_error": "In our tests near 300 K, some in PBEsol, crystals that were too anharmonic for this method or had imaginary modes came out at 0.3 to 4 times the measured value."}, "notes": ["An element's sites are numbered in the order in which the structure lists them.", "Wavevectors q are in the reciprocal axes of the conventional cell.", "The remaining notes are on the crystal's structure and ground state.", "The gap of a halide in r²SCAN+rVV10 is typically 25 to 35% too narrow, by our tests."], "caution": "Some of these results are doubtful; see the notes after them.", "values": {"conductivity_W_per_m_K": null}, "structure": {"cell": {"a": 9.415, "b": 3.926, "c": 15.235}, "sites": [["Mg", "4c", 0.1612, 0.25, 0.0553], ["In", "4c", 0.4666, 0.25, 0.8248], ["Br", "4c", 0.0241, 0.25, 0.8982], ["Br", "4c", 0.1725, 0.25, 0.4977], ["Br", "4c", 0.2752, 0.25, 0.2108]], "relaxed_in": "r²SCAN+rVV10", "starting_structure": "a measured one from the Crystallography Open Database"}, "ground_state": {"method": "r²SCAN+rVV10", "program": "dft", "energy_above_hull_meV_per_atom": 4, "magnetic_order": "none"}, "notes_on_the_results": {"notes": ["The conductivity isn't settled, since the fitted force constants give imaginary phonons, among them one of 18i cm⁻¹ at q = (0, 1/2, 1/2) (in the Brillouin zone of Pnma), with 62% of its kinetic energy on Br (56% on Br3) and 37% on In, so the crystal may be unstable at 0 K in this method, though the error from the fit or the k-points can be as large in a soft mode.", "With the imaginary modes simply left out, phono3py gives 0.51 W/(m K) at 300 K, as a mean over directions, with principal values from 0.29 to 0.79. That is by relaxation times and tunnelling, and without four-phonon scattering. It may be far off, and counts as no value. In our test in DFT, five real crystals with modes of up to 110i cm⁻¹ came out at 0.3 to 1.9 times their measured conductivities.", "Its harmonic spectrum, by frozen waves, leaves it unsettled whether any mode is imaginary. The lowest came out at 6i cm⁻¹ at q = (0, 1/2, 1/2)."]}, "run_times": {"this_property": ["Drawing of randomly displaced supercells: 2 s on 4 vCPUs (AMD EPYC).", "r²SCAN+rVV10 single point, 74 runs: from 6 s (60 atoms, 2 k-points) to 26 s (100 atoms, 4 k-points) on 16 vCPUs (AMD EPYC), summing to 16 min.", "r²SCAN DFPT permittivity and Born charges with their ground state (20 atoms, 36 k-points, further k-points of its own for the field's response): 47 s on 16 vCPUs (AMD EPYC).", "phono3py, harmonic phonons, after a fit of force constants to given forces (20 atoms, 315 q-points): 2.6 min on 16 vCPUs (AMD EPYC).", "phono3py, phonon Boltzmann transport by relaxation times with three-phonon scattering, after a fit of force constants to given forces (20 atoms, 315 q-points): 2.3 min on 16 vCPUs (AMD EPYC).", "Together these used 5.7 vCPU-hours."]}}